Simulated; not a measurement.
{"formula": "AgNi2TeO6", "space_group": "P1", "property": "spontaneous polarisation and its reversal", "method": {"name": "r²SCAN+U (U = 2.4 eV on Ni), with a search for a non-polar structure from which the Berry phase could be followed, at 0 K", "program": "The DFT code, with our own scripts for that search", "known_error": "The error of these figures isn't known, since our tests against measurement counted no such run."}, "notes": ["Of five far references that were found, DFT was given only the one that a learned potential, PET-OMat, chose after relaxing each itself. No value here is the potential's.", "References were sought only in the crystal's primitive cell. An antipolar order that needs a larger cell wasn't tried, and could lie far lower, even below the crystal.", "The search can miss a real ferroelectric, as in our tests it did NaNO₂, which reverses by turning its groups.", "The values leave out spin–orbit coupling.", "The remaining notes are on the crystal's structure and ground state.", "r²SCAN+U can choose the wrong magnetic order, or give one to a crystal that really has none."], "caution": "Some of these results are doubtful; see the notes after them.", "structure": {"cell": {"a": 5.133, "b": 5.263, "c": 5.537, "alpha": 63.52, "beta": 89.52, "gamma": 61.17}, "sites": [["Ag", "1a", 0, 0, 0], ["Ni", "1a", 0.2056, 0.5874, 0.6055], ["Ni", "1a", 0.7228, 0.5579, 0.1406], ["Te", "1a", 0.5159, 0.9694, 0.5422], ["O", "1a", 0.1336, 0.0868, 0.3385], ["O", "1a", 0.3249, 0.1036, 0.8081], ["O", "1a", 0.46, 0.4032, 0.359], ["O", "1a", 0.5602, 0.5457, 0.7997], ["O", "1a", 0.7863, 0.7805, 0.3402], ["O", "1a", 0.9066, 0.7612, 0.8135]], "relaxed_in": "r²SCAN+U (U = 2.4 eV on Ni)", "starting_structure": "a calculated one from the Alexandria database"}, "values": {"spontaneous_polarisation_μC_per_cm2": null, "switching_barrier_upper_bound_meV_per_atom": null, "polar_well_depth_upper_bound_meV_per_atom": null, "ideal_switching_field_upper_bound_MV_per_cm": null}, "ground_state": {"method": "r²SCAN+U", "program": "dft", "energy_above_hull_meV_per_atom": 44, "magnetic_order": "ferrimagnetic"}, "notes_on_the_results": {"notes": ["This run failed a check, so its figures are only in these notes, as calculated, and aren't given as values. The non-polar structure that was found is so distant that, without a firm path to it, it says little of the polar well.", "No polarisation or barrier is given. The reference is a non-polar structure halfway to the reversed crystal, but a point on the way to it couldn't be calculated. Each atom is taken straight to a nearby place of its kind in the reversed copy, so routes on which a group turns far, and most on which layers slide, aren't tried.", "Relaxed with its symmetry held, the reference has space group P-1, and came out 276 meV per atom above the crystal.", "With its own axes and origin, it has a = 4.158 Å, b = 5.839 Å, c = 5.954 Å, alpha = 61.12°, beta = 75.21° and gamma = 73.63°, with Ag at 1a (0, 0, 0), Ni at 1b (0, 0, 0.5), Ni at 1e (0.5, 0.5, 0), Te at 1h (0.5, 0.5, 0.5), O at 2i (0.0883, 0.7374, 0.3809), O at 2i (0.297, 0.3156, 0.8707) and O at 2i (0.4824, 0.7516, 0.6384).", "This reference did relax, but we give no depth for the polar well where a calculation on its route failed or is in doubt.", "The search found only far references, which take a large shear, or a shift of over 1.2 Å for some atom or 0.56 Å as a root mean square. A real crystal may well not switch by so long a route.", "With a U this crystal's electrons have several states, which weren't searched again in the reference. That could therefore lie lower, so its energy, the well's depth and the field aren't given as values. Where a reference slides back into the crystal, it is relaxed again from a symmetric filling of the orbitals, which can leave it tens of meV per atom too high.", "The remaining notes are on the crystal's structure and ground state.", "The crystal's relaxation began in space group R3 with 10 atoms in the primitive cell, and didn't keep that symmetry.", "The crystal has moments on Ag, which has no U, and in our tests on such compounds so narrow a gap in r²SCAN+U was typically a seventh of HSE06's."]}, "run_times": {"this_property": ["The learned potential PET-OMat, screening of polarisation-switching paths (10 atoms, 5 paths): 19 s on 4 vCPUs (Intel Xeon).", "r²SCAN+U relaxation, 2 runs (10 atoms, spin-polarised): 16 s (160 k-points, 2 steps) and 87 s (180 k-points, 18 steps) on 16 vCPUs (AMD EPYC).", "r²SCAN+U single point (10 atoms, 350 k-points, spin-polarised): 32 s on 16 vCPUs (AMD EPYC).", "r²SCAN+U single point with band energies, 3 runs (10 atoms, 350 k-points, spin-polarised): from 27 s (bands at 70 k-points) to 40 s (bands at 546 k-points) on 16 vCPUs (AMD EPYC), summing to 95 s.", "r²SCAN+U single point with Berry-phase polarisation, 4 runs (10 atoms, 288 k-points, spin-polarised): 25 to 38 s each on 16 vCPUs (AMD EPYC), summing to 2.1 min.", "r²SCAN+U single point with Berry-phase polarisation, with its SCF unconverged, 2 runs (10 atoms, 288 k-points, spin-polarised): 3.4 to 5.5 min each on 16 vCPUs (AMD EPYC).", "Together these used 4.0 vCPU-hours."]}}